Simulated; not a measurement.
{"material": "amorphous GeO₂", "defect": "Cd in place of Ge", "method": "These results are calculated by density functional theory, in the hybrid HSE06 unless a key names another functional. The film is modelled by 6 periodic cells, with no surface, which were chosen from 11 for a low energy and a wide gap. First the learned potential PET-MAD-S 1.6 quenched them from the melt at about 60 K/ps, with springs to keep hot anions from pairing. r²SCAN then aged each by keeping whichever of over 100 local disturbances lowered it, and r²SCAN+rVV10 relaxed it to zero stress. Plain r²SCAN then relaxed its atoms once more. Each site is a random Ge atom of a cell. The film only relaxes about the defect, and isn't melted or annealed with it, so an impurity that was there during growth may be bonded otherwise. Our plane-wave PAW DFT code relaxed each charge at fixed volume and spin, first in r²SCAN (500 eV) from distorted starts and from the neighbouring charges' structures, and then in HSE06 (450 eV) from the best of those, at the k-point (¼, ¼, ¼), with Γ too for the band edges. Spin–orbit coupling and zero-point motion are left out. Charged cells have Kumagai and Oba's correction, and vertical levels that of Gake et al., both in our own code, with the film's dielectric constants from perturbation theory in r²SCAN, at Γ in one to three of its cells.", "known_error": "In our tests, mostly on vacancies, H and main-group guests in oxides and nitrides, a site's thermodynamic level in HSE06 moved by 0.05 eV in VASP at the same structures (root mean square), by 0.2 in a cell four times as large, and by 0.2 with 60% more starts, which moved a mean of six sites by 0.1. Most hardly moved, and a few by 1 eV or more. Those starts moved HSE06's vertical levels by 0.4 eV, and formation energies in both HSE06 and r²SCAN by 0.2, apart from two sites in Si₃N₄. Where we compared them, HSE06's gaps of such cells lay from about 1.5 eV under measured ones (SiO₂ and AlN) to about 1 over (Nb₂O₅), so whether a level near an edge is in a real film's gap isn't settled.", "check_against_measurements": "In HSE06, eleven vertical levels in amorphous oxides were 0.9 eV from measured absorption, photoemission and detrapping energies (root mean square), which misses our bar of 0.6, though an absorption also has the attraction that these leave out. The error in a change was 1.2 eV, against 2.1 for predicting none. HSE06's thermodynamic levels in two silicate glasses failed against redox potentials in melts: under 80% of pairs were in order, and changes were worse than predicting none. A melt compensates each charge and these cells don't, and the errors follow the defect's charge, by about 1 eV for each unit.", "definitions": "A level is the Fermi level at which two relaxed charges are equal in energy, whatever barrier lies between them. A vertical level keeps the atoms of its first charge, and has no attraction between electron and hole. Each method's edges are its own highest filled and lowest empty levels of the same cell with nothing added. They can be tail states, and they and the film's own traps can lie on the miscoordinated atoms that a fast quench leaves. U is the level at which a charge gains an electron less that at which it loses one. It is given only at sites where every carrier is on or beside the defect, and the spin on the Cd changes in both steps with no bond between anions made or broken, so its mean needn't be the difference of the mean levels. A carrier counts as spread if under about half of it lies in a sphere of 15 atoms' volume. So small a cell can't hold a shallow, hydrogen-like state. A state with no unpaired electron is spin-restricted. Each method has its own state of each charge, which is the lowest that it found, except that one with a spread carrier has to be 0.7 eV lower to count, and one with a carrier trapped elsewhere 0.5 eV. Charges that weren't tried can be lower, as the film itself can trap further carriers. A bond is any contact within 0.45 Å of the covalent radii's sum that no third atom bridges at over 80°. Formation energies have the Fermi level at the method's own valence edge, and exchange atoms with hcp Cd and Ge. They leave out what the glass itself gained, where undoing the defect shows a gain. If the Cd held all the change, its formal valence would be the charge plus 4. An atom's spin or share is that in its Voronoi cell.", "charges_tried": ["0", "−1", "−2"], "site": "5 of 6", "place_angstrom": [6.52, 8.93, 5.05], "bonds_of_the_Ge_that_was_there_in_r2scan": "O at 1.74, O at 1.74, O at 1.75, O at 1.77 Å", "the_host_cells_atoms_by_number_of_bonds_in_r2scan": {"Ge": {"4": 36}, "O": {"2": 72}}, "structure_before_relaxing_made_from_the_r2scan_host": {"lattice_angstrom": [[12.326, -0.205, -0.277], [-0.206, 11.805, -0.128], [-0.279, -0.127, 11.4]], "positions_angstrom": {"Ge1": [4.34, 6.1, 3.84], "Ge2": [3.3, 0.14, 9.24], "Ge3": [2.19, 4.35, 8.9], "Ge4": [5.08, 2.06, 2.57], "Ge5": [4.16, 5.97, 7.0], "Ge6": [8.89, 7.92, 3.61], "Ge7": [11.45, 9.47, 8.55], "Ge8": [5.05, 1.23, 6.77], "Ge9": [4.36, 2.43, 10.8], "Ge10": [7.1, 5.72, 4.65], "Ge11": [1.97, 9.57, 7.82], "Ge12": [6.59, 3.94, 7.17], "Ge13": [1.63, 4.59, 3.51], "Ge14": [11.07, 9.94, 3.8], "Ge15": [8.91, 7.89, 9.43], "Ge16": [0.25, 2.47, 1.56], "Ge17": [8.96, 4.91, 8.85], "Ge18": [4.72, 11.15, 3.91], "Ge19": [4.97, 8.71, 7.75], "Ge20": [1.49, 6.27, 11.2], "Ge21": [4.21, 7.78, 1.2], "Ge22": [-0.07, 11.8, -0.16], "Ge23": [9.91, 2.14, 8.42], "Ge24": [1.78, 11.07, 4.94], "Ge25": [0.57, 1.84, 8.25], "Ge26": [-0.16, 6.57, 2.27], "Ge27": [1.33, 9.04, 0.97], "Ge28": [6.85, 10.15, 9.62], "Ge29": [10.08, 4.5, 0.68], "Ge30": [7.22, 1.48, 10.13], "Ge31": [10.77, -0.15, 6.56], "Ge32": [2.85, 2.35, 4.96], "Ge33": [10.52, 0.23, 1.87], "Ge34": [8.05, 2.21, 1.78], "Ge35": [7.4, 8.48, 0.58], "O36": [3.23, 10.33, 4.32], "O37": [3.37, 3.57, 9.93], "O38": [3.03, 5.42, 2.92], "O39": [0.95, 1.52, 0.26], "O40": [9.11, 6.57, 8.31], "O41": [0.83, 5.72, 1.1], "O42": [0.9, 7.92, 10.92], "O43": [11.26, 3.22, 0.68], "O44": [4.82, 0.31, 2.57], "O45": [10.51, 10.1, 7.22], "O46": [8.13, 7.38, 10.91], "O47": [8.25, 8.95, 4.89], "O48": [11.92, 1.11, 2.44], "O49": [7.26, 4.5, 8.68], "O50": [7.61, 4.64, 5.91], "O51": [4.96, 4.43, 6.87], "O52": [0.27, 5.69, 3.72], "O53": [1.84, 3.76, 5.03], "O54": [7.19, -0.01, 9.24], "O55": [3.48, 6.52, 0.2], "O56": [4.59, 0.12, 8.04], "O57": [5.86, 2.55, 9.88], "O58": [3.05, 9.11, 1.33], "O59": [0.45, 8.76, 8.11], "O60": [2.81, 5.73, 8.04], "O61": [5.49, 0.42, 5.3], "O62": [8.57, 6.21, 3.86], "O63": [5.26, 9.51, 9.26], "O64": [1.95, 0.91, 4.52], "O65": [11.51, 1.82, 9.05], "O66": [6.77, 2.4, 2.94], "O67": [8.04, 8.41, 2.18], "O68": [6.19, 7.2, 5.11], "O69": [1.93, 1.17, 9.05], "O70": [0.47, 10.14, 4.3], "O71": [5.85, 9.59, 6.51], "O72": [3.6, 6.4, 5.4], "O73": [4.69, 7.49, 2.85], "O74": [10.52, 8.55, 9.69], "O75": [5.76, 5.04, 3.75], "O76": [10.76, 0.04, 0.12], "O77": [9.85, 3.79, 7.83], "O78": [0.74, 10.65, 0.89], "O79": [4.7, 2.92, 1.1], "O80": [6.48, 2.19, 7.13], "O81": [3.96, 0.72, 10.73], "O82": [5.35, 7.01, 7.78], "O83": [0.32, 8.25, 2.21], "O84": [8.77, 2.19, 9.74], "O85": [7.5, 10.12, -0.07], "O86": [5.73, 8.04, 0.39], "O87": [-0.04, 0.96, 6.87], "O88": [5.91, 9.89, 3.72], "O89": [9.18, 1.11, 2.51], "O90": [10.6, 8.24, 3.83], "O91": [9.54, 0.94, 7.18], "O92": [7.43, 1.29, 0.43], "O93": [7.95, 9.15, 8.67], "O94": [2.52, 10.31, 9.31], "O95": [3.27, 8.54, 7.31], "O96": [9.59, 4.95, 10.46], "O97": [1.19, 3.42, 7.83], "O98": [1.78, 10.89, 6.68], "O99": [1.07, 5.17, 9.96], "O100": [1.54, 3.29, 2.34], "O101": [10.51, 5.95, 1.6], "O102": [3.54, 2.09, 6.54], "O103": [10.4, 10.38, 2.26], "O104": [-0.26, 11.12, 9.6], "O105": [10.32, 11.2, 4.77], "O106": [8.61, 3.82, 1.36], "O107": [4.12, 2.75, 3.84], "Cd108": [6.52, 8.93, 5.05]}}, "gap_in_hse06_ev": 5.19, "gap_in_r2scan_ev": 3.9, "levels": [{"charges": "0/−1", "above_valence_edge_in_hse06_ev": 2.96, "below_conduction_edge_in_hse06_ev": 2.24, "above_valence_edge_in_r2scan_ev": 1.82, "notes_on_hse06": ["Here the spin changes on the atoms beside the Cd, and hardly on the Cd itself."]}, {"charges": "−1/−2", "above_valence_edge_in_hse06_ev": 2.57, "below_conduction_edge_in_hse06_ev": 2.62, "above_valence_edge_in_r2scan_ev": 1.78, "notes_on_hse06": ["Here the spin changes on the atoms beside the Cd, and hardly on the Cd itself."]}, {"charges": "0/−2", "above_valence_edge_in_hse06_ev": 2.76, "below_conduction_edge_in_hse06_ev": 2.43, "above_valence_edge_in_r2scan_ev": 1.8}], "vertical_levels": [{"from_charge": "−1", "to_charge": "0", "above_valence_edge_in_hse06_ev": 0.82, "below_conduction_edge_in_hse06_ev": 4.38}, {"from_charge": "−1", "to_charge": "−2", "above_valence_edge_in_hse06_ev": 4.51, "below_conduction_edge_in_hse06_ev": 0.68}, {"from_charge": "−2", "to_charge": "−1", "above_valence_edge_in_hse06_ev": 1.48, "below_conduction_edge_in_hse06_ev": 3.71}], "states_in_hse06": [{"charge": "0", "unpaired_electrons": 0, "carriers": "on or beside the defect", "lowest_of_the_charges_tried_at_fermi_levels": "below 2.76 eV", "formation_energy_in_r2scan_ev": 4.45, "bonds_of_the_added_Cd": "O at 2.04, O at 2.10, O at 2.29, O at 2.41 Å", "new_bonds_between_anions": ["O47–O68 at 1.43 Å"], "other_minima": [{"uncorrected_energy_over_this_in_hse06_ev": 0.13, "unpaired_electrons": 0}, {"uncorrected_energy_over_this_in_hse06_ev": 0.16, "unpaired_electrons": 0}], "unpaired_electrons_tried_in_either_method": [0, 2], "starts": {"HSE06": 3, "r²SCAN": 25}, "largest_force_ev_per_angstrom": 0.043, "relaxed_positions_of_atoms_that_moved_over_0.15_angstrom": {"Ge1": [4.5, 5.97, 3.78], "Ge3": [2.28, 4.39, 8.73], "Ge4": [4.94, 2.21, 2.46], "Ge5": [4.59, 5.76, 6.9], "Ge6": [8.83, 7.69, 3.61], "Ge8": [4.99, 1.05, 6.57], "Ge10": [7.47, 5.27, 4.44], "Ge12": [6.94, 3.53, 6.72], "Ge14": [10.92, 9.98, 4.02], "Ge15": [8.93, 7.94, 9.58], "Ge16": [0.16, 2.56, 1.45], "Ge17": [8.88, 4.85, 8.98], "Ge18": [4.41, 11.21, 3.41], "Ge19": [4.88, 8.52, 7.94], "Ge20": [1.75, 6.5, 11.02], "Ge21": [4.37, 7.93, 1.29], "Ge23": [9.97, 2.16, 8.6], "Ge26": [-0.02, 6.48, 1.95], "Ge27": [1.47, 9.11, 1.02], "Ge31": [10.67, -0.01, 6.64], "Ge34": [7.97, 2.07, 1.87], "Ge35": [7.52, 8.66, 0.75], "O36": [2.96, 10.31, 3.93], "O37": [3.25, 3.66, 9.99], "O40": [9.03, 6.53, 8.57], "O41": [0.95, 5.76, 0.68], "O42": [1.12, 8.14, 10.89], "O43": [11.32, 3.37, 0.36], "O44": [4.32, 0.59, 2.3], "O45": [10.36, 10.33, 7.46], "O46": [8.33, 7.57, 11.17], "O47": [7.59, 7.87, 4.92], "O48": [11.67, 1.41, 2.4], "O49": [7.46, 4.17, 8.23], "O50": [8.01, 3.89, 5.35], "O51": [5.58, 4.49, 6.24], "O52": [0.29, 5.62, 3.44], "O53": [1.72, 3.68, 4.98], "O54": [7.05, -0.04, 9.3], "O55": [3.62, 6.66, 0.33], "O58": [3.19, 9.23, 1.38], "O59": [0.36, 8.93, 7.97], "O60": [3.15, 4.95, 7.35], "O61": [5.07, 0.27, 5.04], "O62": [8.73, 5.96, 3.41], "O63": [5.24, 9.33, 9.47], "O65": [11.52, 1.57, 9.14], "O66": [6.63, 2.29, 2.95], "O67": [8.17, 8.68, 2.36], "O68": [7.36, 6.64, 5.63], "O69": [2.05, 1.25, 8.83], "O70": [0.27, 10.12, 4.7], "O71": [5.58, 9.42, 6.7], "O72": [4.27, 6.62, 5.39], "O75": [6.0, 5.1, 3.51], "O77": [10.16, 3.87, 8.31], "O78": [0.82, 10.7, 1.05], "O79": [4.74, 3.14, 0.99], "O80": [6.52, 1.86, 6.85], "O82": [5.33, 6.8, 8.06], "O83": [0.47, 8.15, 2.13], "O84": [8.76, 2.04, 9.84], "O86": [5.93, 7.99, 0.57], "O88": [5.61, 10.09, 2.99], "O89": [8.95, 0.76, 2.44], "O90": [10.32, 8.34, 4.19], "O91": [9.55, 1.22, 7.18], "O92": [7.23, 1.46, 0.43], "O93": [7.94, 9.16, 8.82], "O95": [3.14, 8.24, 7.7], "O96": [8.77, 4.72, 10.71], "O97": [0.93, 3.52, 8.05], "O98": [2.13, 10.76, 6.62], "O99": [1.62, 5.82, 9.45], "O100": [1.5, 3.34, 2.19], "O101": [10.62, 5.95, 1.33], "O102": [3.65, 2.18, 6.47], "O103": [10.61, 10.42, 2.38], "O104": [-0.11, 11.03, 9.73], "O105": [10.09, 11.24, 4.91], "O106": [8.86, 3.58, 1.78], "O107": [4.01, 2.9, 3.77], "Cd108": [5.56, 8.9, 4.72]}}, {"charge": "−1", "unpaired_electrons": 1, "carriers": "on or beside the defect", "formation_energy_in_r2scan_ev": 6.28, "correction_included_in_hse06_ev": 0.19, "bonds_of_the_added_Cd": "O at 2.07, O at 2.13, O at 2.29, O at 2.51 Å", "atoms_with_most_spin": [{"atom": "O71", "spin": 0.89, "from_the_added_atom_angstrom": 2.5, "bonds": "Ge at 1.78, Cd at 2.51 Å"}], "other_minima": [{"uncorrected_energy_over_this_in_hse06_ev": 0.3, "unpaired_electrons": 1}], "unpaired_electrons_tried_in_either_method": [1], "starts": {"HSE06": 3, "r²SCAN": 16}, "largest_force_ev_per_angstrom": 0.017, "relaxed_positions_of_atoms_that_moved_over_0.15_angstrom": {"Ge1": [4.54, 6.17, 3.83], "Ge3": [2.17, 4.51, 8.99], "Ge4": [4.94, 2.05, 2.54], "Ge6": [9.59, 7.19, 2.89], "Ge8": [4.94, 1.18, 6.63], "Ge10": [7.39, 5.82, 4.75], "Ge12": [6.6, 3.83, 7.0], "Ge13": [1.75, 4.69, 3.5], "Ge14": [10.8, 9.86, 3.98], "Ge16": [0.14, 2.71, 1.51], "Ge18": [4.61, 11.07, 3.66], "Ge20": [1.44, 6.59, 11.28], "Ge21": [4.41, 7.87, 1.19], "Ge22": [0.05, 11.9, -0.04], "Ge24": [1.68, 10.93, 4.84], "Ge26": [0.33, 7.19, 2.53], "Ge27": [1.9, 9.41, 0.94], "Ge29": [9.82, 4.53, 0.74], "Ge32": [2.7, 2.24, 4.88], "Ge33": [10.6, 0.31, 2.0], "Ge34": [7.93, 2.07, 1.86], "Ge35": [7.54, 8.33, 0.56], "O36": [3.07, 10.25, 4.03], "O38": [3.28, 5.32, 3.0], "O39": [0.91, 1.71, 0.3], "O41": [0.49, 6.28, 1.04], "O42": [1.13, 8.3, 10.95], "O43": [11.14, 3.41, 0.58], "O44": [4.44, 0.39, 2.48], "O45": [10.62, 10.24, 7.32], "O46": [8.3, 7.38, 10.84], "O47": [9.56, 8.64, 4.27], "O48": [11.85, 1.43, 2.48], "O49": [7.21, 4.39, 8.54], "O50": [7.7, 4.46, 5.81], "O52": [0.64, 6.01, 3.78], "O53": [1.68, 3.66, 4.9], "O55": [3.4, 6.66, 0.4], "O58": [3.66, 9.44, 0.95], "O61": [5.23, 0.21, 5.24], "O62": [8.93, 5.96, 3.95], "O64": [1.81, 0.8, 4.47], "O66": [6.62, 2.21, 2.99], "O67": [8.2, 8.08, 2.14], "O68": [6.81, 7.31, 5.38], "O70": [0.2, 10.01, 4.65], "O71": [5.98, 9.42, 6.43], "O72": [3.84, 6.53, 5.4], "O73": [4.69, 7.63, 2.89], "O74": [10.64, 8.47, 9.58], "O75": [6.02, 5.27, 3.75], "O76": [10.89, 0.05, 0.27], "O78": [1.06, 10.91, 1.0], "O80": [6.4, 2.1, 6.94], "O83": [1.54, 8.44, 2.36], "O86": [5.94, 7.68, 0.4], "O88": [5.98, 10.18, 3.2], "O90": [11.25, 7.88, 2.75], "O92": [7.33, 1.19, 0.49], "O96": [9.22, 4.89, 10.51], "O97": [1.07, 3.58, 8.01], "O98": [1.95, 10.88, 6.57], "O99": [1.14, 5.45, 10.04], "O100": [1.41, 3.68, 2.12], "O101": [10.14, 5.97, 1.64], "O102": [3.43, 2.05, 6.45], "O103": [10.58, 10.47, 2.37], "O104": [-0.15, 11.11, 9.76], "O105": [10.18, 11.29, 4.86], "O106": [8.46, 3.67, 1.42], "Cd108": [7.32, 9.09, 4.34]}}, {"charge": "−2", "unpaired_electrons": 0, "lowest_of_the_charges_tried_at_fermi_levels": "above 2.76 eV", "formation_energy_in_r2scan_ev": 8.05, "correction_included_in_hse06_ev": 0.83, "bonds_of_the_added_Cd": "O at 2.08, O at 2.09, O at 2.14 Å", "unpaired_electrons_tried_in_either_method": [0], "starts": {"HSE06": 3, "r²SCAN": 10}, "largest_force_ev_per_angstrom": 0.041, "relaxed_positions_of_atoms_that_moved_over_0.15_angstrom": {"Ge1": [4.52, 6.04, 3.77], "Ge3": [2.23, 4.51, 8.88], "Ge4": [4.91, 2.07, 2.5], "Ge5": [4.47, 5.82, 6.86], "Ge6": [9.5, 7.59, 3.17], "Ge8": [4.91, 1.16, 6.57], "Ge10": [7.46, 5.64, 4.54], "Ge12": [6.84, 3.67, 6.69], "Ge14": [10.8, 10.05, 4.17], "Ge16": [0.11, 2.63, 1.4], "Ge17": [8.8, 4.86, 8.98], "Ge18": [4.44, 11.07, 3.53], "Ge20": [1.55, 6.64, 11.16], "Ge21": [4.4, 7.9, 1.25], "Ge22": [0.05, 11.74, 0.05], "Ge23": [9.92, 2.16, 8.73], "Ge25": [0.52, 1.94, 8.39], "Ge26": [-0.16, 6.78, 2.15], "Ge27": [1.74, 9.24, 1.1], "Ge29": [9.93, 4.34, 0.68], "Ge30": [7.09, 1.44, 10.2], "Ge31": [10.69, 0.1, 6.72], "Ge32": [2.71, 2.29, 4.9], "Ge34": [7.91, 2.01, 1.91], "Ge35": [7.53, 8.52, 0.74], "O36": [2.89, 10.27, 3.87], "O37": [3.25, 3.7, 10.05], "O38": [3.18, 5.3, 2.99], "O40": [9.01, 6.52, 8.52], "O41": [0.55, 6.04, 0.67], "O42": [1.18, 8.35, 10.92], "O43": [11.19, 3.21, 0.2], "O44": [4.39, 0.42, 2.34], "O45": [10.47, 10.4, 7.49], "O46": [8.41, 7.53, 11.12], "O47": [9.75, 8.7, 4.55], "O48": [11.66, 1.52, 2.42], "O49": [7.37, 4.19, 8.26], "O50": [7.94, 4.19, 5.44], "O51": [5.34, 4.42, 6.34], "O52": [0.37, 5.81, 3.55], "O53": [1.63, 3.66, 4.86], "O54": [7.04, -0.07, 9.35], "O55": [3.47, 6.68, 0.4], "O56": [4.63, 0.29, 8.04], "O58": [3.5, 9.41, 1.19], "O59": [0.42, 8.96, 7.98], "O60": [3.02, 5.12, 7.49], "O61": [4.9, 0.29, 5.09], "O62": [8.92, 6.02, 3.63], "O63": [5.26, 9.3, 9.38], "O64": [1.78, 0.85, 4.56], "O65": [11.48, 1.56, 9.22], "O66": [6.59, 2.2, 3.02], "O67": [8.13, 8.39, 2.35], "O68": [7.0, 6.98, 5.48], "O69": [2.0, 1.28, 8.89], "O70": [0.16, 10.1, 4.84], "O71": [5.65, 9.55, 6.59], "O72": [4.02, 6.57, 5.35], "O75": [6.04, 5.19, 3.55], "O76": [10.87, -0.09, 0.29], "O77": [10.1, 3.86, 8.36], "O78": [0.93, 10.76, 1.19], "O80": [6.46, 1.96, 6.74], "O82": [5.33, 6.86, 7.95], "O83": [1.22, 8.05, 2.23], "O84": [8.71, 2.02, 9.97], "O86": [5.97, 7.8, 0.51], "O87": [-0.08, 1.11, 6.97], "O88": [5.8, 10.13, 3.21], "O89": [8.95, 0.75, 2.48], "O90": [11.06, 7.85, 2.48], "O91": [9.49, 1.22, 7.32], "O92": [7.16, 1.32, 0.5], "O93": [8.0, 9.19, 8.82], "O95": [3.2, 8.32, 7.57], "O96": [8.71, 4.74, 10.71], "O97": [0.88, 3.62, 8.23], "O98": [2.12, 10.82, 6.59], "O99": [1.5, 5.89, 9.61], "O100": [1.39, 3.57, 2.04], "O101": [10.57, 5.67, 1.52], "O103": [10.63, 10.5, 2.51], "O104": [-0.06, 11.02, 9.84], "O105": [10.11, 11.46, 4.98], "O106": [8.75, 3.51, 1.69], "O107": [3.94, 2.77, 3.76], "Cd108": [6.39, 8.83, 4.72]}}]}